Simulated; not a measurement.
{"material": "amorphous Si₅₇H₄₃ at 1.769 g/cm³", "family": "covalent amorphous films", "design": {"base": "Si", "second": "H", "second_percent": 43, "third": null, "third_percent": 0, "fourth": null, "fourth_percent": 0, "packing": 85}, "nominal_atomic_percent": {"H": 43.0, "Si": 57.0}, "method": "One cell of this glass, which learned potentials quenched from the melt and DFT then relaxed. One cell's values scatter about the glass's. Springs hindered gas molecules from forming while it was hot, and where there is Si they also hinder any O from bonding to C or H. The density is an input. So fast a quench leaves far more dangling bonds than a real film has, and the composition may really crystallise or unmix. VASP then calculated the cells in r²SCAN+rVV10 at one k-point, without spin. A cell counts as relaxed if no force is over 0.15 eV/Å. A learned potential proposes how the ions follow a strain or a field, and directions in which it slides are pinned. That can leave one cell's modulus a fifth too high. The moduli are Voigt's averages, an upper bound. Neighbours are counted within 0.4 Å of the sum of their covalent radii but not across four-membered rings, and their means are over the atoms other than hydrogen. The mean bond length averages each kind of bond's median, and leaves out bonds to hydrogen. The formation energy is from the elements' crystals and molecules, whose runs had their own cutoff and k-meshes, with no correction. The electrons' responses are plain r²SCAN's. The spectrum is of independent electrons on a finer mesh, with the empty bands raised by HSE06's shift. The index is at 633 nm, from ε∞ in a finite field, with that spectrum's dispersion. A defect's absorption can pull a cell's index below √ε∞.", "check_against_measurements": {"summary": "Against measurements on deposited films, at their measured densities, this method's mean error, and its root-mean-square error in a change, were: Young's modulus 15% high and 31% (9 cases, and 4 with no value); index 31% high and 76% (10 cases, and 7 with no value); dielectric constant κ 4% low and 23% (13 cases, and 1 with no value). Over amorphous materials of all sorts, they were 1% high and 2% for 50 bond lengths, and 1% high and 13% for 53 coordination numbers. The index did no better than predicting no change. No formation energy or thermal conductivity was compared.", "properties": {"Young's modulus": {"bar": "missed, with an error in a change of 31%, against a bar of 22% and 143% for predicting no change", "least_change_taken_as_resolved": "37%"}, "dielectric constant κ": {"bar": "missed, with an error in a change of 23%, against a bar of 15% and 40% for predicting no change", "least_change_taken_as_resolved": "27%"}, "mean bond length": {"bar": "missed, with an error in a change of 2.7% among films, against a bar of 2% and 22% for predicting no change", "least_change_taken_as_resolved": "4%"}, "mean coordination number": {"bar": "missed, with an error in a change of 13% (15% among films), against a bar of 10% and 69% for predicting no change", "least_change_taken_as_resolved": "17%"}}, "failed": {"refractive index": "an error in a change of 76%, against a bar of 3.5% and 18% for predicting no change"}}, "atoms_in_the_cell": {"H": 62, "Si": 82}, "density_g_per_cm3": 1.769, "youngs_modulus_gpa": 53.361, "mean_coordination": 4.0, "mean_bond_length_angstrom": 2.347, "formation_energy_ev_per_atom": 0.149, "pressure_gpa": 0.642, "static_dielectric_constant": 8.145, "refractive_index": 2.91, "bulk_modulus_gpa": 34.078, "shear_modulus_gpa": 21.533, "electronic_dielectric_constant": 7.066, "hse06_gap_between_levels_at_gamma_ev": 2.267, "failures": [], "structure_from_the_learned_potential": {"cubic_cell_side_angstrom": 13.046, "positions_angstrom": {"H": [[9.161, 1.968, 9.112], [3.775, 2.684, 8.645], [9.663, 9.647, 1.803], [9.049, 7.952, 12.114], [7.119, 2.712, 6.359], [2.513, 10.996, 8.986], [12.591, 11.823, 5.163], [6.672, 7.581, 4.393], [2.14, 12.67, 5.301], [7.379, 9.561, 4.833], [3.3, 1.442, 5.829], [5.559, 11.53, 7.707], [10.813, 1.031, 3.455], [6.379, 0.492, 12.249], [6.11, 1.944, 10.348], [9.855, 5.348, 2.317], [4.786, 12.694, 5.869], [10.671, 8.304, 7.336], [2.297, 9.28, 0.481], [6.717, 4.359, 9.663], [10.013, 6.931, 10.457], [8.031, 8.339, 10.281], [5.325, 1.776, 6.979], [11.147, 8.8, 12.792], [11.15, 3.27, 1.856], [8.495, 0.955, 5.033], [5.772, 7.695, 12.713], [5.715, 9.81, 11.555], [8.625, 2.06, 2.923], [7.515, 0.377, 8.124], [8.305, 2.445, 0.943], [13.006, 4.036, 0.616], [3.806, 8.654, 4.485], [5.018, 7.256, 6.34], [5.351, 10.221, 9.228], [8.289, 4.591, 7.213], [8.992, 3.581, 5.136], [6.305, 12.44, 9.95], [1.937, 10.512, 6.921], [6.906, 9.373, 1.513], [10.916, 4.736, 4.928], [9.533, 7.498, 1.341], [0.556, 8.507, 12.235], [6.62, 9.302, 7.145], [7.588, 5.638, 5.332], [11.651, 2.933, 4.646], [6.716, 3.939, 2.235], [2.869, 7.734, 11.582], [10.714, 0.999, 1.313], [11.86, 8.058, 9.585], [3.226, 1.242, 1.693], [4.417, 12.742, 11.172], [9.573, 11.917, 0.427], [4.921, 11.44, 3.917], [5.89, 5.541, 7.796], [4.546, 10.306, 5.95], [12.323, 9.709, 1.014], [8.777, 6.028, 13.034], [1.433, 12.981, 10.565], [7.53, 11.049, 8.445], [2.109, 1.913, 10.178], [2.144, 13.038, 7.633]], "Si": [[12.218, 11.111, 1.514], [12.69, 12.463, 12.731], [11.004, 5.601, 7.881], [1.033, 10.977, 2.928], [9.917, 7.601, 4.522], [4.593, 2.171, 5.754], [4.396, 12.59, 3.105], [9.882, 2.044, 7.803], [3.118, 8.4, 10.273], [2.43, 2.996, 9.208], [10.556, 12.919, 7.269], [6.909, 7.623, 9.612], [1.709, 3.595, 3.36], [5.405, 3.221, 2.202], [12.576, 6.864, 9.045], [8.241, 2.941, 12.588], [8.062, 11.835, 2.988], [11.735, 3.442, 8.327], [12.206, 12.809, 8.965], [11.437, 4.14, 10.562], [10.295, 6.77, 2.38], [0.639, 4.804, 1.697], [2.181, 12.764, 3.82], [0.527, 1.34, 0.695], [5.464, 11.434, 6.236], [3.863, 5.071, 12.115], [2.86, 1.521, 0.27], [9.35, 11.968, 10.551], [7.909, 0.998, 3.663], [0.518, 6.241, 5.56], [1.671, 10.207, 9.939], [1.119, 7.45, 7.456], [12.606, 6.838, 1.9], [7.544, 12.348, 9.147], [5.566, 6.301, 0.161], [0.072, 9.598, 4.613], [3.563, 12.553, 12.379], [4.595, 3.032, 12.998], [6.882, 10.826, 1.165], [0.215, 5.642, 10.938], [10.469, 2.453, 11.807], [0.936, 1.459, 2.98], [8.46, 3.312, 6.487], [7.542, 8.165, 7.423], [9.926, 9.131, 12.026], [1.542, 4.162, 5.639], [2.807, 9.93, 1.722], [7.463, 5.478, 10.302], [2.351, 5.946, 0.594], [11.42, 2.225, 0.831], [3.148, 8.214, 3.221], [12.36, 0.083, 5.849], [4.558, 11.421, 1.101], [6.304, 1.914, 11.821], [3.891, 4.544, 3.321], [5.278, 9.18, 10.278], [7.748, 7.112, 5.303], [9.735, 5.619, 9.816], [1.542, 11.844, 11.542], [11.18, 0.283, 11.059], [10.773, 9.791, 4.623], [3.881, 4.411, 5.664], [7.609, 5.222, 12.609], [8.686, 11.066, 12.623], [4.666, 6.056, 7.144], [0.513, 7.126, 12.798], [10.449, 9.971, 9.86], [10.15, 10.797, 2.62], [2.429, 5.047, 10.226], [9.589, 9.204, 7.843], [0.796, 0.621, 7.522], [11.222, 6.02, 5.621], [5.611, 1.448, 3.707], [0.902, 7.603, 3.705], [11.996, 1.573, 4.166], [7.536, 11.007, 5.141], [12.613, 10.504, 8.913], [4.086, 6.473, 2.059], [0.825, 2.918, 7.519], [9.594, 10.965, 6.32], [0.688, 9.702, 6.903], [2.979, 6.707, 8.648]]}}, "structure_relaxed_by_dft": {"cubic_cell_side_angstrom": 13.046, "positions_angstrom": {"H": [[9.16, 1.973, 9.129], [3.756, 2.675, 8.617], [9.651, 9.642, 1.802], [9.073, 7.943, 12.111], [7.1, 2.726, 6.348], [2.521, 10.999, 9.012], [12.594, 11.814, 5.174], [6.664, 7.604, 4.413], [2.148, 12.647, 5.321], [7.384, 9.558, 4.798], [3.29, 1.446, 5.777], [5.576, 11.529, 7.697], [10.812, 1.013, 3.477], [6.358, 0.49, 12.285], [6.102, 1.926, 10.345], [9.85, 5.356, 2.357], [4.807, 12.696, 5.833], [10.667, 8.29, 7.345], [2.289, 9.281, 0.463], [6.706, 4.357, 9.668], [9.996, 6.966, 10.445], [8.039, 8.349, 10.304], [5.322, 1.765, 6.968], [11.163, 8.832, 12.806], [11.137, 3.279, 1.875], [8.497, 0.933, 5.063], [5.817, 7.691, 12.704], [5.695, 9.814, 11.554], [8.65, 2.104, 2.97], [7.522, 0.36, 8.086], [8.297, 2.413, 0.948], [13.015, 4.018, 0.597], [3.792, 8.689, 4.488], [5.03, 7.265, 6.342], [5.337, 10.212, 9.213], [8.286, 4.597, 7.232], [8.989, 3.588, 5.139], [6.272, 12.458, 9.927], [1.927, 10.524, 6.938], [6.934, 9.387, 1.532], [10.896, 4.758, 4.899], [9.514, 7.509, 1.345], [0.557, 8.531, 12.208], [6.599, 9.307, 7.139], [7.596, 5.641, 5.346], [11.686, 2.921, 4.682], [6.706, 3.948, 2.208], [2.861, 7.716, 11.576], [10.727, 0.985, 1.306], [11.916, 8.074, 9.565], [3.199, 1.232, 1.714], [4.385, 12.749, 11.145], [9.577, 11.94, 0.429], [4.955, 11.419, 3.882], [5.904, 5.535, 7.792], [4.549, 10.299, 5.928], [12.334, 9.668, 1.108], [8.812, 6.039, 13.005], [1.412, 12.98, 10.574], [7.521, 11.02, 8.461], [2.098, 1.91, 10.191], [2.168, 13.045, 7.662]], "Si": [[12.216, 11.098, 1.544], [12.669, 12.432, 12.744], [11.008, 5.598, 7.858], [1.045, 10.978, 2.94], [9.91, 7.629, 4.528], [4.595, 2.17, 5.738], [4.409, 12.581, 3.098], [9.874, 2.04, 7.809], [3.104, 8.39, 10.269], [2.422, 2.989, 9.209], [10.563, 12.914, 7.279], [6.919, 7.629, 9.625], [1.692, 3.597, 3.359], [5.402, 3.213, 2.182], [12.589, 6.852, 9.035], [8.249, 2.928, 12.594], [8.079, 11.865, 2.975], [11.73, 3.438, 8.318], [12.205, 12.808, 8.994], [11.448, 4.145, 10.556], [10.284, 6.786, 2.386], [0.63, 4.803, 1.679], [2.203, 12.754, 3.839], [0.519, 1.319, 0.699], [5.466, 11.431, 6.224], [3.86, 5.074, 12.116], [2.844, 1.51, 0.28], [9.326, 11.99, 10.535], [7.928, 1.019, 3.681], [0.522, 6.23, 5.547], [1.666, 10.203, 9.95], [1.124, 7.446, 7.444], [12.593, 6.843, 1.882], [7.517, 12.345, 9.129], [5.581, 6.293, 0.142], [0.072, 9.593, 4.62], [3.551, 12.555, 12.366], [4.577, 3.018, 12.99], [6.894, 10.839, 1.16], [0.222, 5.642, 10.941], [10.479, 2.468, 11.825], [0.943, 1.44, 2.982], [8.448, 3.319, 6.492], [7.532, 8.178, 7.433], [9.938, 9.14, 12.024], [1.547, 4.152, 5.65], [2.802, 9.94, 1.702], [7.472, 5.471, 10.291], [2.345, 5.953, 0.594], [11.43, 2.233, 0.853], [3.154, 8.226, 3.218], [12.376, 0.071, 5.869], [4.564, 11.43, 1.085], [6.304, 1.907, 11.819], [3.877, 4.529, 3.305], [5.271, 9.172, 10.272], [7.745, 7.121, 5.318], [9.75, 5.643, 9.804], [1.522, 11.833, 11.551], [11.162, 0.289, 11.083], [10.77, 9.818, 4.632], [3.889, 4.416, 5.652], [7.642, 5.218, 12.602], [8.7, 11.076, 12.621], [4.678, 6.054, 7.136], [0.518, 7.155, 12.793], [10.436, 9.993, 9.858], [10.147, 10.792, 2.621], [2.44, 5.044, 10.219], [9.584, 9.201, 7.843], [0.809, 0.603, 7.55], [11.221, 6.033, 5.602], [5.624, 1.443, 3.698], [0.904, 7.6, 3.693], [12.003, 1.556, 4.183], [7.532, 11.006, 5.119], [12.605, 10.493, 8.926], [4.083, 6.47, 2.053], [0.817, 2.908, 7.519], [9.574, 10.976, 6.336], [0.678, 9.708, 6.911], [2.984, 6.701, 8.634]]}}, "run_times": ["melt and quenches on learned NEPs in LAMMPS, and an anneal on PET-MAD-S 1.6, 6 runs (144 to 145 atoms): 3,281 to 8,587 s each on 4 vCPUs (AMD EPYC, Intel Xeon).", "r²SCAN+rVV10 relaxation in VASP, 6 runs (144 to 145 atoms): 271 to 1,082 s each on 16 vCPUs (AMD EPYC, Intel Xeon).", "r²SCAN response to a field in VASP, 3 runs (144 atoms): 490 to 1,138 s each on 16 vCPUs (AMD EPYC, Intel Xeon).", "r²SCAN response to a field in VASP (again, by damped steps, as the Born charges had missed their sum rule) (144 atoms): 2,029 s on 16 vCPUs (AMD EPYC).", "r²SCAN+rVV10 force constants in VASP, 3 runs (144 atoms): 538 to 774 s each on 16 vCPUs (AMD EPYC).", "r²SCAN+rVV10 elastic constants in VASP, 6 runs (144 to 145 atoms): 697 to 1,214 s each on 16 vCPUs (AMD EPYC, Intel Xeon).", "HSE06 levels in VASP, 4 runs (144 atoms): 65 to 124 s each on 16 vCPUs (AMD EPYC, Intel Xeon).", "r²SCAN optical spectrum in VASP, 4 runs (144 atoms): 289 to 377 s each on 16 vCPUs (AMD EPYC, Intel Xeon).", "r²SCAN response to a field in VASP, with no result: 76 s on 16 vCPUs (AMD EPYC)."]}